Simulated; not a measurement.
{"subject": "β-Ga₂O₃ with Hf on 4.17% of the Ga sites (1.6×10²¹ cm⁻³)", "series": ["Dopants on 4.17% of the Ga sites of β-Ga₂O₃ (1.6×10²¹ cm⁻³)", "Hf on Ga in β-Ga₂O₃"], "host": {"name": "β-Ga₂O₃", "space_group": "C2/m", "conventional_vectors_ang": {"a": [12.256, 0.0, 0.005], "b": [0.0, 3.04, 0.0], "c": [-1.389, 0.0, 5.641]}, "about": "Its lattice was relaxed beforehand in our DFT code, with r²SCAN.", "conduction_edge_at": "Γ", "valence_edge_at": "a point 0.70 Å⁻¹ from Γ"}, "cell": {"about": "One neutral dopant in a periodic cell with the undoped lattice, so the dopants form an ordered array, all of them substitutional, with no pairs, clusters or compensating defects. It doesn't show whether so much can be dissolved, or how much of it would be active in a real sample. In particular, one neutral dopant can't form a negative DX centre by taking another's electron.", "formula": "Ga23O36Hf", "nearest_dopants_apart_ang": 8.7, "vectors_ang": [[4.74, 4.56, 5.643], [-4.74, 4.56, -5.643], [-7.517, 4.56, 5.638]]}, "structure": {"method": "r²SCAN in VASP 6.6.1 (our patched build), on a k-mesh of 3×3×3, through Γ, with our own optimiser. PBEsol first relaxed 12 starts with no symmetry in a cell of 60 atoms: the dopant on each of the 2 distinct sites, and on the best one or two, with its neighbours moved out or in, with a bond broken in either of two ways, and shaken. r²SCAN then relaxed the lowest few there, each with the symmetry that it nearly had, and the best once more with no symmetry and a bond stretched. A form with less symmetry is taken only if it's lower by about 0.03 eV. In r²SCAN, a dopant whose valence differs from the replaced atom's began with a moment, and unless one is given lost it, or was lower without it. A hybrid's own relaxation, which wasn't run, might trap a carrier that this leaves free.", "site": "Ga 4i, beside 6 O", "point_group": "m", "keeps_the_site's_symmetry": true, "dopant's_move_ang": 0.08, "bonds_ang": ["O 1.999", "O 1.999", "O 2.009", "O 2.100", "O 2.141", "O 2.141"], "the_replaced_atom's_bonds_ang": ["O 1.938", "O 1.945", "O 1.945", "O 2.012", "O 2.073", "O 2.073"], "atoms_near_the_dopant_ang": ["Hf 0.000 0.000 0.000", "O -0.387 1.592 1.146", "O -0.387 -1.592 1.146", "O 1.989 0.000 0.279", "O -1.955 0.000 -0.768", "O 0.164 1.536 -1.484", "O 0.164 -1.535 -1.484", "Ga -0.007 3.090 -0.086", "Ga -0.007 -3.090 -0.086", "Ga -1.744 1.532 -2.193", "Ga -1.744 -1.531 -2.193", "O 1.101 0.000 3.084", "Ga 0.102 1.542 2.936", "Ga 0.102 -1.542 2.936", "Ga -3.314 0.000 0.537", "Ga 2.973 -1.555 0.551", "Ga 2.973 1.556 0.551", "O 2.475 0.000 -2.497", "Ga 1.496 1.528 -2.815", "Ga 1.496 -1.528 -2.815", "O -2.744 0.000 2.285", "O 1.893 -3.029 0.270", "O 1.893 3.029 0.270", "O -1.366 0.000 -3.318", "O -1.898 3.034 -0.775", "O -1.898 -3.034 -0.775"], "other_forms": [{"energy_over_it_eV": 0.94, "site": "Ga 4i, beside 4 O", "point_group": "m", "keeps_the_site's_symmetry": true, "dopant's_move_ang": 0.15, "bonds_ang": ["O 1.924", "O 1.928", "O 1.928", "O 1.954"]}]}, "lattice_strain": {"method": "r²SCAN in VASP 6.6.1 (our patched build): the doped cell's stress, less the undoped cell's and corrected for the plane waves' cutoff and the forces left on its atoms, over the host's stiffness. This is the strain that would free the cell, to first order, averaged over the dopant's orientations. It includes the free carriers' own effect. The bands below are at the undoped lattice, and the gap's further change is the undoped host's under this strain, in r²SCAN.", "known_error": "Against measured lattices, for 17 dopants in Si, Ge, diamond, GaAs, GaSb and two oxides, the median error in the strain over the dopants' density was 0.25 Å³, or 9%, with every sign right, which passed our check. In those oxides, Nb's in SrTiO₃ was 1% too large, and Sn's in In₂O₃ 37% too small. It has no layered host.", "mean_linear_strain_percent": 0.722, "by_axis_percent": {"along a": 0.864, "along b": 0.699, "normal to a and b": 0.605}, "linear_strain_over_the_dopants'_density_ang3": 4.56, "gap's_further_change_eV": -0.173}, "bands": {"method": "Each method is a self-consistent run in VASP 6.6.1 (our patched build) on the structure above, with a Gaussian smearing of 0.08 eV and no spin–orbit coupling. Our own script unfolds its orbitals by projecting them on the host's Bloch states. A doped cell's band edge is where most of the weight of the host's edge state has gone, so the dopant's own states may lie in the gap beyond it. Where the dopant splits degenerate states, an edge or valley is the mean of those that fold onto one k-point of the cell. Changes are from the same cell with no dopant, and an edge's own shift is against the mean potential at the cores of the host's atoms beyond the dopant's neighbours. A share on an atom is that of the weight within all the atoms' spheres. Carriers count as free where over half of their orbital (or 35%, if that gives a whole number of them) lies on the host's few states nearest the edge, or nearly all on its nearest dozen, and the edge itself holds some. Two filled orbitals that share one such state evenly count as one. The plane waves reach 430 eV, with the PAW files Ga_d_GW, Hf_pv and O_GW. The undoped host's Fermi surface for that many carriers comes from fine k-meshes of its primitive cell, in the same method, at 0 K, and gives the rigid bands' values. The unfolded band's shift and slope at one pair of k-points then give the values with the dopant, and those with the same carriers in a uniform background in its place. Those points lie away from the array's Bragg planes, on HSE06's surface for the nearest of 0.5, 1, 2 or 3 carriers in the cell. An ordered array also slows an orbital just by mixing in the host's states that it folds nearby, as a random alloy wouldn't. So the slope is divided by that which the same mixture of up to 14 of the nearest would have in the rigid bands. The Fermi level and the edges keep the array's repulsion between those states, except among nearly level ones, whose mean is taken. The optical mass is ne²/ε₀ωp², with ωp unscreened, so a measured plasma edge lies lower by about √ε∞. It has no enhancement by phonons. None of these functionals has the carriers' dynamical screening, which narrows a real doped crystal's gap, and only the hybrid has part of their exchange. The absorption edge is the lowest vertical transition that the carriers don't block, whether or not it's allowed, with no excitons or band tails. The band that holds no carriers is taken to shift as its edge does. The array folds host states near the conduction edge onto each other, and the dopant's self-consistent potential mixes them. The scattering potential is the root-mean-square matrix element between those that first become nearly level, about 1.21 eV from the edge and 0.67 Å⁻¹ apart, times the cell's volume. Where a second band is nearly level at the same wavevector, the mean includes the element with it too, which may be zero by symmetry. In the Born approximation the rate of scattering between them goes as its square. It isn't a mobility, and says nothing of scattering between other states. It's left out where the dopant mixes them strongly with further levels. Levels are from the doped cell's valence edge, and their ranges are over the k-points that were run. The dopant's own are the states with over a quarter of their weight on it, within the energies that were looked at.", "known_error": "The masses missed our check against measured plasma energies: for 10 pairs of host and dopant, HSE06's median error was 32%, and the meta-GGAs' 19 to 34%. In HSE06, Mo in In₂O₃ got no mass, and counts as a miss. P in Ge was within 1%, Sn in In₂O₃ about 10% too light, C in GaAs 45% too heavy, and Nb in SrTiO₃ 65% too light. Two labs' masses for Al in ZnO themselves differ by a factor of 1.8. The rise of the absorption edge, or of the Fermi level over the valence edge, missed our check: for 10 donors in oxides and GaN, HSE06's was always above the measured one, by a median of 0.24 eV, or 82%, and the meta-GGAs' by 0.23 to 0.29 eV. It had the right order in 39 of the 41 pairs of one lab's samples that differ by over 0.05 eV. The gap's narrowing by carriers missed our check: for Si in β-Ga₂O₃ and Zn in GaAs, HSE06 gave only about 12% of that inferred from measurements, and the meta-GGAs about 5%. In our tests on F in ZnO and Al in Si, a cutoff of 620 eV with finer grids moved the meta-GGAs' change of gap, Fermi level and mass by at most 1%. For Al in 54 atoms of Si, a finer k-mesh moved HSE06's by 3%, 1% and under 1%. The array's shape matters. For 147 dopants in two shapes of cell, scaled to one concentration, r²SCAN's change of gap differed by a median of 0.012 eV (28% of it), and for one in ten by over 0.04 eV, or more than its own size. Between two shapes of cell, for 120 donors and acceptors in r²SCAN, the dopant's effect on the Fermi level differed by a median of 0.006 eV (2% of its depth), and for one in ten by over 0.04 eV (9%). Its effect on the mass differed by under 4% of the mass for nine in ten.", "HSE06, a screened hybrid": {"k_mesh": "2×2×2, shifted off Γ", "spin": "It was run without spin.", "outcome": "Each dopant gives 1 free electron to the host's conduction band, or 1.6×10²¹ cm⁻³.", "undoped_gap_eV": 4.149, "gap_change_eV": -0.043, "conduction_edge": {"shift_eV": -0.108, "weight_kept_percent": 98, "on_the_dopant_percent": 1.0}, "valence_edge": {"shift_eV": -0.065, "weight_kept_percent": 94, "on_the_dopant_percent": 0.0}, "free_electrons": {"with_the_dopant": {"fermi_level_above_the_conduction_edge_eV": 1.396, "fermi_level_above_the_valence_edge_eV": 5.502, "absorption_edge's_rise_eV": 1.367, "optical_mass_in_electron_masses": 0.455, "unscreened_plasma_energy_eV": 2.19}, "undoped_in_a_uniform_background": {"gap_change_eV": -0.168, "fermi_level_above_the_conduction_edge_eV": 1.434, "absorption_edge's_rise_eV": 1.28, "optical_mass_in_electron_masses": 0.449, "unscreened_plasma_energy_eV": 2.21}, "undoped_with_rigid_bands": {"fermi_level_above_the_conduction_edge_eV": 1.371, "absorption_edge's_rise_eV": 1.385, "optical_mass_in_electron_masses": 0.465, "optical_mass_by_axis": {"along a": 0.481, "along b": 0.46, "normal to a and b": 0.456}, "unscreened_plasma_energy_eV": 2.17, "states_at_the_fermi_level_per_eV_cm3": 2.2e+21}}, "band_at_the_fermi_surface": {"slope_over_the_undoped_band's": 1.02, "with_only_the_seven_nearest_put_down_to_the_array": 1.02, "with_the_array's_own_slowing": 1.01, "weight_kept_percent": 97, "on_the_dopant_percent": 0.8, "mostly_in_its_shell": "s", "on_the_replaced_atom_when_undoped_percent": 2.1}, "scattering_potential_for_electrons_eV_ang3": 4.0, "dopant's_own_levels": [{"shell": "d", "lies": "in the conduction band", "mean_eV": 7.15, "range_eV": [6.52, 7.56], "filled_percent": 0, "on_the_dopant_percent": 53}], "energies_looked_at_eV": [-1.1, 7.6]}, "r²SCAN, a meta-GGA": {"k_mesh": "4×4×4, shifted off Γ", "spin": "It was run without spin.", "outcome": "Each dopant gives 1 free electron to the host's conduction band, or 1.6×10²¹ cm⁻³.", "undoped_gap_eV": 2.964, "gap_change_eV": 0.111, "conduction_edge": {"shift_eV": 0.044, "weight_kept_percent": 97, "on_the_dopant_percent": 1.1}, "valence_edge": {"shift_eV": -0.066, "weight_kept_percent": 94, "on_the_dopant_percent": 0.0}, "free_electrons": {"with_the_dopant": {"fermi_level_above_the_conduction_edge_eV": 1.323, "fermi_level_above_the_valence_edge_eV": 4.397, "absorption_edge's_rise_eV": 1.439, "optical_mass_in_electron_masses": 0.49, "unscreened_plasma_energy_eV": 2.11}, "undoped_in_a_uniform_background": {"gap_change_eV": -0.02, "fermi_level_above_the_conduction_edge_eV": 1.364, "absorption_edge's_rise_eV": 1.349, "optical_mass_in_electron_masses": 0.483, "unscreened_plasma_energy_eV": 2.13}, "undoped_with_rigid_bands": {"fermi_level_above_the_conduction_edge_eV": 1.358, "absorption_edge's_rise_eV": 1.363, "optical_mass_in_electron_masses": 0.484, "optical_mass_by_axis": {"along a": 0.501, "along b": 0.479, "normal to a and b": 0.474}, "unscreened_plasma_energy_eV": 2.13, "states_at_the_fermi_level_per_eV_cm3": 2.3e+21}, "rigid_bands'_change_with_spin_orbit_coupling": {"fermi_level's_depth_eV": 0.0, "optical_mass_percent": 0}}, "band_at_the_fermi_surface": {"slope_over_the_undoped_band's": 0.99, "with_only_the_seven_nearest_put_down_to_the_array": 0.98, "with_the_array's_own_slowing": 0.97, "weight_kept_percent": 97, "on_the_dopant_percent": 0.8, "mostly_in_its_shell": "s", "on_the_replaced_atom_when_undoped_percent": 2.0}, "scattering_potential_for_electrons_eV_ang3": 6.0, "dopant's_own_levels": [{"shell": "d", "lies": "in the conduction band", "mean_eV": 5.89, "range_eV": [5.26, 6.23], "filled_percent": 0, "on_the_dopant_percent": 54}], "energies_looked_at_eV": [-1.2, 6.6]}, "TASK, a meta-GGA made for band gaps": {"k_mesh": "4×4×4, shifted off Γ", "spin": "It was run without spin.", "outcome": "Each dopant gives 1 free electron to the host's conduction band, or 1.6×10²¹ cm⁻³.", "undoped_gap_eV": 4.058, "gap_change_eV": 0.074, "conduction_edge": {"shift_eV": 0.004, "weight_kept_percent": 97, "on_the_dopant_percent": 0.9}, "valence_edge": {"shift_eV": -0.071, "weight_kept_percent": 94, "on_the_dopant_percent": 0.0}, "free_electrons": {"with_the_dopant": {"fermi_level_above_the_conduction_edge_eV": 1.25, "fermi_level_above_the_valence_edge_eV": 5.382, "absorption_edge's_rise_eV": 1.331, "optical_mass_in_electron_masses": 0.497, "unscreened_plasma_energy_eV": 2.1}, "undoped_in_a_uniform_background": {"gap_change_eV": -0.056, "fermi_level_above_the_conduction_edge_eV": 1.288, "absorption_edge's_rise_eV": 1.239, "optical_mass_in_electron_masses": 0.489, "unscreened_plasma_energy_eV": 2.11}, "undoped_with_rigid_bands": {"fermi_level_above_the_conduction_edge_eV": 1.279, "absorption_edge's_rise_eV": 1.285, "optical_mass_in_electron_masses": 0.492, "optical_mass_by_axis": {"along a": 0.517, "along b": 0.482, "normal to a and b": 0.479}, "unscreened_plasma_energy_eV": 2.11, "states_at_the_fermi_level_per_eV_cm3": 2.4e+21}}, "band_at_the_fermi_surface": {"slope_over_the_undoped_band's": 0.99, "with_only_the_seven_nearest_put_down_to_the_array": 0.99, "with_the_array's_own_slowing": 0.97, "weight_kept_percent": 97, "on_the_dopant_percent": 0.8, "mostly_in_its_shell": "s", "on_the_replaced_atom_when_undoped_percent": 2.1}, "scattering_potential_for_electrons_eV_ang3": 7.0, "dopant's_own_levels": [{"shell": "d", "lies": "in the conduction band", "mean_eV": 6.76, "range_eV": [6.23, 7.11], "filled_percent": 0, "on_the_dopant_percent": 58}], "energies_looked_at_eV": [-1.2, 7.6]}, "LAK, a meta-GGA made for gaps and bonding": {"k_mesh": "4×4×4, shifted off Γ", "spin": "It was run without spin.", "outcome": "Each dopant gives 1 free electron to the host's conduction band, or 1.6×10²¹ cm⁻³.", "undoped_gap_eV": 3.243, "gap_change_eV": 0.118, "conduction_edge": {"shift_eV": 0.051, "weight_kept_percent": 98, "on_the_dopant_percent": 1.1}, "valence_edge": {"shift_eV": -0.067, "weight_kept_percent": 94, "on_the_dopant_percent": 0.0}, "free_electrons": {"with_the_dopant": {"fermi_level_above_the_conduction_edge_eV": 1.305, "fermi_level_above_the_valence_edge_eV": 4.666, "absorption_edge's_rise_eV": 1.427, "optical_mass_in_electron_masses": 0.489, "unscreened_plasma_energy_eV": 2.11}, "undoped_in_a_uniform_background": {"gap_change_eV": -0.009, "fermi_level_above_the_conduction_edge_eV": 1.343, "absorption_edge's_rise_eV": 1.338, "optical_mass_in_electron_masses": 0.482, "unscreened_plasma_energy_eV": 2.13}, "undoped_with_rigid_bands": {"fermi_level_above_the_conduction_edge_eV": 1.339, "absorption_edge's_rise_eV": 1.343, "optical_mass_in_electron_masses": 0.483, "optical_mass_by_axis": {"along a": 0.498, "along b": 0.477, "normal to a and b": 0.475}, "unscreened_plasma_energy_eV": 2.13, "states_at_the_fermi_level_per_eV_cm3": 2.3e+21}}, "band_at_the_fermi_surface": {"slope_over_the_undoped_band's": 0.99, "with_only_the_seven_nearest_put_down_to_the_array": 0.98, "with_the_array's_own_slowing": 0.97, "weight_kept_percent": 97, "on_the_dopant_percent": 0.8, "mostly_in_its_shell": "s", "on_the_replaced_atom_when_undoped_percent": 2.1}, "scattering_potential_for_electrons_eV_ang3": 5.0, "dopant's_own_levels": [{"shell": "d", "lies": "in the conduction band", "mean_eV": 6.12, "range_eV": [5.53, 6.63], "filled_percent": 0, "on_the_dopant_percent": 56}], "energies_looked_at_eV": [-1.2, 6.9]}, "agreement": "The methods agree on the number of free carriers. At the undoped lattice the gap narrows in HSE06, and widens in r²SCAN, TASK and LAK. Against the rigid bands', the optical mass changes by no more than 8% in HSE06, r²SCAN, TASK and LAK."}, "run_times": ["PBEsol relaxation of a doped cell in VASP, 12 runs (60 atoms): 355 to 1,018 s each on 8 vCPUs (AMD EPYC, Intel Xeon).", "r²SCAN relaxation of a doped cell in VASP, 7 runs (60 atoms): 503 to 6,868 s each on 32 vCPUs (AMD EPYC, Intel Xeon).", "r²SCAN bands of the doped cell in VASP (60 atoms): 1,259 s on 32 vCPUs (AMD EPYC).", "r²SCAN stress of the doped cell in VASP (60 atoms): 1,222 s on 32 vCPUs (AMD EPYC).", "r²SCAN stress of the undoped cell in VASP (60 atoms): 1,383 s on 32 vCPUs (AMD EPYC).", "r²SCAN bands of the undoped cell in VASP (60 atoms): 1,016 s on 32 vCPUs (AMD EPYC).", "r²SCAN bands of the undoped cell with carriers in a uniform background in VASP (60 atoms): 977 s on 32 vCPUs (AMD EPYC).", "TASK bands of the doped cell in VASP (60 atoms): 1,212 s on 32 vCPUs (AMD EPYC).", "TASK bands of the undoped cell in VASP (60 atoms): 1,125 s on 32 vCPUs (AMD EPYC).", "TASK bands of the undoped cell with carriers in a uniform background in VASP (60 atoms): 1,219 s on 32 vCPUs (AMD EPYC).", "LAK bands of the doped cell in VASP (60 atoms): 1,244 s on 32 vCPUs (AMD EPYC).", "LAK bands of the undoped cell in VASP (60 atoms): 1,066 s on 32 vCPUs (AMD EPYC).", "LAK bands of the undoped cell with carriers in a uniform background in VASP (60 atoms): 784 s on 32 vCPUs (AMD EPYC).", "HSE06 bands of the doped cell in VASP (60 atoms): 4,979 s on 32 vCPUs (AMD EPYC).", "HSE06 bands of the undoped cell in VASP (60 atoms): 4,177 s on 32 vCPUs (AMD EPYC).", "HSE06 bands of the undoped cell with carriers in a uniform background in VASP (60 atoms): 4,027 s on 32 vCPUs (AMD EPYC)."]}